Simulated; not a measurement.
{"formula": "Sr2YbTaO6", "space_group": "P2_1/c", "property": "phonon spectrum", "method": {"name": "harmonic phonons by finite displacements in r²SCAN", "program": "The DFT code for the forces and phonopy 4.13 for the interpolation, with our own scripts for the force constants and sums", "known_error": "Our tests against measurement had no spectrum whose electrons changed their state."}, "notes": ["Wavevectors q are in the reciprocal axes of the conventional cell.", "The values leave out spin–orbit coupling.", "The remaining notes are on the crystal's structure and ground state.", "r²SCAN binds trivalent Yb too weakly, by about 0.6 eV for each Yb atom beyond its usual error, and divalent YbCl₂ by 0.4, in our tests against measurement. It also puts Yb's filled 4f levels too high, which narrows the gap of a compound of divalent Yb or closes it.", "Beside the open 4f shell of trivalent Ce, Eu or Yb, the gap in r²SCAN usually opens at the 4f levels, and was 4 to 8 times too narrow in our tests on five oxides.", "With spin–orbit coupling a gap in r²SCAN is usually too narrow, so it needn't be nearer the real one than the gap without.", "r²SCAN can choose the wrong magnetic order, or give one to a crystal that really has none."], "caution": "Some of these results are doubtful; see the notes after them.", "values": {"has_imaginary_modes": null, "highest_frequency_cm-1": null, "mean_frequency_cm-1": null, "zero_point_energy_meV_per_atom": null, "vibrational_entropy_J_per_K_mol_atoms": null, "isochoric_heat_capacity_J_per_K_mol_atoms": null}, "structure": {"cell": {"a": 5.789, "b": 5.831, "c": 10.049, "beta": 125.38}, "sites": [["Sr", "4e", 0.2427, 0.0326, 0.7499], ["Yb", "2a", 0, 0, 0], ["Ta", "2d", 0.5, 0, 0.5], ["O", "4e", 0.1897, 0.2025, 0.4618], ["O", "4e", 0.258, 0.7266, 0.4575], ["O", "4e", 0.3393, 0.0215, 0.2633]], "relaxed_in": "r²SCAN", "starting_structure": "a calculated one from the Materials Project"}, "ground_state": {"method": "r²SCAN", "program": "dft", "energy_above_hull_meV_per_atom": 0, "magnetic_order": "antiferromagnetic", "kind_of_order_is_decided_in_this_method": false}, "notes_on_the_results": {"notes": ["The spectrum isn't settled, since shifts of the atoms by about 0.003 Å changed the energy or the moments by more than harmonic forces allow.", "So the following numbers, which the forces give all the same, don't count as values. They may be far off, and show neither that the crystal is stable nor that it would distort. They were found by frozen waves at 8 distinct wavevectors, interpolated by phonopy from a superlattice that is at least 11 Å across. Its magnetic state has less symmetry than its space group, as has any distortion that comes with it, which can split modes, and where it makes two kinds of one named point, the softer is listed. The lowest mode is 95i cm⁻¹ at q = (0, 0, 1/2).", "At Γ the optical modes are at 63i, 83, 84, 90, 92, 99, 107, 108, 112, 121, 133, 133, 134, 136, 143, 146, 152, 157, 165, 172, 176, 179, 185, 185, 194, 226, 232, 233, 240, 255, 280, 281, 288, 296, 309, 314, 326, 345, 358, 375, 394, 401, 420, 454, 479, 511, 518, 521, 530, 534, 538, 565, 572, 590, 713, 789 and 809 cm⁻¹. That is without the field of a longitudinal wave, which raises no mode above the highest. No mode elsewhere is higher.", "On the zone's boundary, where a wave doubles the cell, the lowest mode at each point is 95i cm⁻¹ at q = (0, 0, 1/2), 41 cm⁻¹ at q = (0, 1/2, 1/2), 52 cm⁻¹ at q = (0, 1/2, 0), 65 cm⁻¹ at q = (1/2, 1/2, 1/2), 68 cm⁻¹ at q = (1/2, 0, 0), 69 cm⁻¹ at q = (1/2, 0, 1/2) and 70 cm⁻¹ at q = (1/2, 1/2, 0).", "With every imaginary mode, which is 0.8% of all, taken as a real one of the same size, the sums over the zone give a mean frequency of 294 cm⁻¹, a zero-point energy of 54.7 meV per atom, and at 298 K an entropy of 24.8 and a heat capacity of 20.5 J/(K·mol of atoms). The lowest gap in the spectrum runs from 484 to 511 cm⁻¹.", "The remaining notes are on the crystal's structure and ground state.", "Learned potentials relaxed some other structures of this formula and put them higher, and DFT didn't calculate them, so one may still be lower.", "The magnetic order is undecided, since the states that were compared may fill their orbitals differently.", "The ground state's band edges weren't searched for again with spin–orbit coupling, so its gap with that may be too wide."]}, "run_times": {"this_property": ["r²SCAN single point, 71 runs (spin-polarised): from 6.8 min to 35 min (both of those: 40 atoms, 48 k-points) on 16 vCPUs, summing to 17 h.", "r²SCAN single point, 200 runs (spin-polarised): from 6.2 min (40 atoms, 48 k-points) to 2.4 h (80 atoms, 24 k-points) on 32 vCPUs, summing to 83 h.", "r²SCAN single point, with its SCF unconverged, 231 runs (spin-polarised): from 8.1 min (40 atoms, 48 k-points) to 98 min (80 atoms, 24 k-points) on 16 vCPUs, summing to 120 h.", "PBEsol+U single point, with its SCF unconverged (40 atoms, 18 k-points, spin-polarised): 7.2 min on 4 vCPUs (AMD EPYC).", "PBEsol+U single point, 2 runs (40 atoms, spin-polarised): 2.5 min (80 k-points) and 3.1 min (18 k-points) on 16 vCPUs (AMD EPYC).", "PBEsol+U single point (40 atoms, 18 k-points, spin-polarised): 87 s on 4 vCPUs (AMD EPYC).", "PBEsol+U search for the lowest filling of the orbitals (40 atoms, 4 k-points, spin-polarised, light settings): 6.8 min on 4 vCPUs (AMD EPYC).", "PBEsol+U relaxation (40 atoms, 18 k-points, spin-polarised, 6 steps): 2.8 min on 16 vCPUs (AMD EPYC).", "PBEsol+U single point with band energies, 2 runs (40 atoms, 80 k-points, spin-polarised): 2.9 min (bands at 53 k-points) and 3.8 min (bands at 57 k-points) on 16 vCPUs (AMD EPYC).", "PBEsol+U DFPT permittivity and Born charges with their ground state (40 atoms, 32 k-points, 128-point k-mesh for the field's response in a reduced basis, spin-polarised): 13 min on 32 vCPUs (AMD EPYC).", "phonopy, phonon spectrum and thermal properties from given force constants (20 atoms): 6 s on 4 vCPUs (AMD EPYC).", "Together these used 4862 vCPU-hours."]}}